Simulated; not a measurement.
{"formula": "PaV3O6", "space_group": "R3", "property": "magnetocrystalline anisotropy and orbital moments", "method": {"name": "r²SCAN with spin–orbit coupling, in the projected form, self-consistently, without the spins' canting", "program": "dft", "known_error": "Our tests hardly cover such a crystal, and so don't give its error. r²SCAN has no unique form for spins that can tilt. On 60 random magnets with small cells, in the DFT code but with older PAW data and coarser k-meshes, the spin–orbit part in its multicollinear form, which we trust less, differed from the projected form's by a median of 21%, and had the other sign for 6."}, "notes": ["The anisotropy is for 0 K, and includes the dipolar energy.", "The remaining notes are on the crystal's structure and ground state.", "Few compounds of Pa have been made, so a missing competing phase is likelier than usual.", "In our tests on oxides, the gap in r²SCAN with a U missed measured ones by 0.5 eV on average, and was about as often too wide as too narrow.", "r²SCAN+U can choose the wrong magnetic order, or give one to a crystal that really has none."], "caution": "Some of these results are doubtful; see the notes after them.", "values": {"anisotropy_constant_MJ_per_m3": -0.086, "anisotropy_energy_meV_per_magnetic_atom": -0.021, "easy_plane_at_right_angles_to": "c", "direction_is_clear_of_the_known_error": false, "spin_magnetisation_T": 0.2}, "structure": {"cell": {"a": 5.328, "c": 14.307}, "sites": [["Pa", "3a", 0, 0, 0], ["V", "3a", 0, 0, 0.2], ["V", "3a", 0, 0, 0.5068], ["V", "3a", 0, 0, 0.7008], ["O", "9b", 0.0502, 0.3654, 0.269], ["O", "9b", 0.0163, 0.6659, 0.772]], "relaxed_in": "r²SCAN+U (U = 1 eV on V)", "starting_structure": "a calculated one from the Alexandria database"}, "ground_state": {"method": "r²SCAN+U", "program": "dft", "energy_above_hull_meV_per_atom": 39, "magnetic_order": "ferrimagnetic"}, "notes_on_the_results": {"notes": ["In the calculated order, spins are parallel out to 2.78 Å, and opposed in all of the V1–V2 pairs at 3.10 Å and in none of the V2–V3 pairs at 3.67 Å. An element's sites are numbered as they come in the structure. The real crystal's pattern can be another.", "These values may be far off, even in sign, since it is an insulator whose V has 2 of one spin's d orbitals, and none of the other's, over 80% full.", "The anisotropy is from self-consistent runs with spin–orbit coupling, which is too strong in a 5f shell for second variation. In r²SCAN, without the coupling, the spin moments within atomic spheres are V1 −1.96, V2 1.69, V3 1.84 μB. This calculation leaves out the U, so its moments and gap differ from the ground state's. Without spin–orbit coupling, and on a rough k-mesh, the gap is about 0.4 eV. With the coupling, the narrowest in the self-consistent runs is 0.41 eV.", "The spins come out lying in the plane at right angles to c. Along c they cost 0.0210 meV per magnetic atom more, so K = −0.086 MJ/m³. K is less than semilocal functionals usually miss by in an insulator, so which direction is easier isn't settled.", "The anisotropy field 2|K|/M would be 1.09 T, but no field, magnetic hardness or energy product is given as a value, since K's sign isn't settled.", "None of our tests against measurement had a 5f shell with so small a moment, or none.", "The dipolar part is summed over the spin density of the run without spin–orbit coupling. It leaves out each atom's field on itself, taking an atom to be all the points that lie nearest to it. With touching spheres as the atoms, it would be +0.0164 meV per magnetic atom, in place of +0.0166.", "In its projected form, r²SCAN sees the spin density only along the direction that is being tested, so a tilt of the spins away from that direction has no exchange field. Symmetry lets the spins cant when they lie along some of these directions. The projected form leaves out the energy of that canting, which can exceed the whole anisotropy, and reverse its sign.", "The finest k-mesh has 432 points, with a smearing of 0.05 eV. The directions are compared by their free energies at that smearing. The PAW data and the cutoff, of 594 eV, are the defaults of the DFT code."]}, "run_times": {"this_property": ["r²SCAN single point (10 atoms, 5×5×5 k-mesh, spin-polarised): 7 s on 8 vCPUs (Intel Xeon).", "NumPy and SciPy, dipolar sum over the spin density: 3 s on 8 vCPUs (Intel Xeon).", "r²SCAN+SOC single point, 4 runs (10 atoms, non-collinear): from 24 s (5×5×5 k-mesh) to 5.0 min (432 k-points) on 8 vCPUs (Intel Xeon), summing to 7.8 min.", "Together these used 64 vCPU-minutes."]}}